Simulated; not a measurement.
{"formula": "MnZrCl6", "space_group": "R-3", "property": "refractive index and optical absorption", "method": {"name": "r²SCAN+U+rVV10 by independent particles, moved to HSE06's gap, without excitons, local fields, phonons or spin–orbit coupling", "program": "dft", "known_error": "We have no test on magnets, and in our tests on 54 other crystals with direct gaps over 1.2 eV, it missed the refractive index measured below the gap by 3% on average."}, "notes": ["In a magnet one shift for all transitions is crude, and those within an ion's own shell, which colour many such crystals, are missing.", "The onsets share the error of HSE06's gap. We have no test on such magnets, and in our tests on 44 magnetic insulators of 3d metals HSE06 missed the measured gap by 0.7 eV on average.", "The remaining notes are on the crystal's structure and ground state.", "In our tests on five chlorides and bromides, the gap in r²SCAN with a U was up to 1.5 eV too narrow.", "r²SCAN+U+rVV10 can choose the wrong magnetic order, or give one to a crystal that really has none."], "values": {"refractive_index_at_long_wavelengths": 1.98, "electronic_permittivity": 3.93, "refractive_index_at_589_nm": 2.05, "refractive_index_at_589_nm_by_polarisation": {"across c": 2.04, "along c": 2.06}, "birefringence_at_long_wavelengths": 0.017, "birefringence_at_589_nm": 0.023, "abbe_number": 20, "onset_of_direct_absorption_at_1_per_μm_eV": 4.02, "onset_above_band_gap_eV": 0.03, "onset_of_direct_absorption_at_10_per_μm_eV": 4.22, "direct_absorption_at_589_nm_per_μm": 0, "efficiency_of_an_ideal_solar_cell_0.5_μm_thick_by_direct_absorption_percent": 0.0}, "structure": {"cell": {"a": 6.213, "c": 17.171}, "sites": [["Mn", "3a", 0, 0, 0], ["Zr", "3b", 0, 0, 0.5], ["Cl", "18f", 0.0061, 0.3414, 0.2493]], "relaxed_in": "r²SCAN+U+rVV10 (U = 1.7 eV on Mn)", "starting_structure": "a calculated one from the Alexandria database"}, "ground_state": {"method": "r²SCAN+U+rVV10", "program": "dft", "energy_above_hull_meV_per_atom": 23, "magnetic_order": "antiferromagnetic"}, "notes_on_the_results": {"notes": ["Every transition is moved up by 0.82 eV, which makes the least direct gap 3.99 eV, as in HSE06. That is also its band gap.", "The transition across r²SCAN+U+rVV10's least direct gap is forbidden or nearly so: its Kane energy 2|p|²/m is under 0.01 eV. The first transition at that point whose mean Kane energy is 1 eV or more lies 0.88 eV higher.", "The polarisations' onsets lie close together: their spread, from where one reaches 1 per μm to where all do, is 0.02 eV.", "Up to 11 eV, the mean ε₂, smoothed by 0.1 eV, has peaks of 2.5 at 4.4 eV, 5.3 at 5.2 eV and 3.4 at 8.0 eV.", "The remaining notes are on the crystal's structure and ground state.", "The crystal lies 23 meV per atom above another structure of this formula, one from our own calculations in space group R3."]}, "run_times": {"this_property": ["HSE06 single point with band energies (16 atoms, 16 k-points, bands at 3 k-points, spin-polarised): 18 s on 16 vCPUs (AMD EPYC).", "r²SCAN+U+rVV10 single point with independent-particle optics (16 atoms, 108 k-points, 160 bands, k·p interpolation between the k-points, spin-polarised): 55 s on 16 vCPUs (Intel Xeon).", "r²SCAN+U+rVV10 single point with independent-particle optics (16 atoms, 108 k-points, 1 k-point for the optics, 52 empty bands, spin-polarised): 26 s on 16 vCPUs (Intel Xeon).", "Together these used 26 vCPU-minutes."]}}